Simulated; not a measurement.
{"formula": "Ce2PtIn8", "space_group": "P4/mmm", "property": "electric field gradients and quadrupole couplings", "method": {"name": "r²SCAN", "program": "dft", "known_error": "These runs use the DFT code's usual PAW data, as the ground state did."}, "notes": ["The gradients are for atoms at rest. Vzz is the tensor's principal value of largest size. A coupling is the size of eQVzz/h, for the isotope's tabulated quadrupole moment Q (Stone, IAEA, INDC(NDS)-0833, 2021). A site's number counts its element's sites in the structure's order.", "Spin–orbit coupling is left out, which can move the gradients at and beside Ce, Pt and In. In our tests it moved some heavy elements' by next to nothing, and Bi's in Bi₂Se₃ by over half.", "We haven't compared a gradient at Pt with measurement, so the known error doesn't cover it.", "The gradients are those of the magnetic state, whose order, uneven filling of the orbitals or slight distortion can give a site a gradient or an asymmetry that the structure's symmetry forbids. Where it makes a site's atoms differ, the largest is given. An NQR line leaves out the hyperfine field of that order, which would split it.", "The remaining notes are on the crystal's structure and ground state.", "r²SCAN leaves the 4f electron of trivalent Ce at the Fermi level, which can make an insulator a metal. A partly filled 4f shell has several states in r²SCAN, and a calculation can end in one that is up to 0.1 eV per atom above the lowest.", "r²SCAN can give a metal moments that are too large, or that the real one lacks, and can choose the wrong order."], "caution": "Some of these results are doubtful; see the notes after them.", "values": {"sites": {"Ce": {"Vzz_1e21_V_per_m2": null}, "Pt": {"Vzz_1e21_V_per_m2": -2.12, "asymmetry": 0.0, "Vzz_axis": "along c"}, "In1": {"Vzz_1e21_V_per_m2": 14.2, "asymmetry": 0.23, "isotope": "115In", "quadrupole_coupling_size_MHz": 266, "highest_NQR_line_MHz": 44.1}, "In2": {"Vzz_1e21_V_per_m2": 10.1, "asymmetry": 0.0, "isotope": "115In", "quadrupole_coupling_size_MHz": 189, "highest_NQR_line_MHz": 31.5}, "In3": {"Vzz_1e21_V_per_m2": 18.8, "asymmetry": 0.19, "isotope": "115In", "quadrupole_coupling_size_MHz": 350, "highest_NQR_line_MHz": 58.2}}}, "structure": {"cell": {"a": 4.727, "c": 12.181}, "sites": [["Ce", "2g", 0, 0, 0.3082], ["Pt", "1a", 0, 0, 0], ["In", "2e", 0, 0.5, 0.5], ["In", "2h", 0.5, 0.5, 0.3056], ["In", "4i", 0, 0.5, 0.1234]], "relaxed_in": "r²SCAN", "starting_structure": "a calculated one from the Materials Project"}, "ground_state": {"method": "r²SCAN", "program": "dft", "energy_above_hull_meV_per_atom": 0, "magnetic_order": "antiferromagnetic"}, "notes_on_the_results": {"notes": ["In 10²¹ V/m², Vzz comes out as +0.43 (asymmetry 0.00) at Ce. That isn't given as a value, since the f shell may be partly filled, and this calculation can't be relied on for which of its orbitals are filled.", "At Pt, a coarser mesh of k-points changes the gradient by 7%.", "By Löwdin's projections in the DFT code, Pt's d orbitals hold 9.05 electrons, and dxy + dx²−y² − (dxz + dyz)/2 − dz² is −0.02, with z along the axis of Vzz. These counts move charge from anions to cations, so they compare only between sites with like neighbours, and to about 0.03 electron. A positive imbalance makes Vzz more positive, but uneven p orbitals, which aren't counted, often outweigh it.", "The gradient at Pt is what is left of large parts that cancel.", "At In1, In2 and In3, a coarser mesh of k-points may change the gradient by up to a quarter, or by 0.04 × 10²¹ V/m² where it is small."]}, "run_times": {"this_property": ["r²SCAN single point with electric field gradients (22 atoms, 384 k-points, spin-polarised): 2.4 min on 16 vCPUs (Intel Xeon).", "r²SCAN single point with electric field gradients on a coarser k-mesh as a check (22 atoms, 192 k-points, spin-polarised): 97 s on 16 vCPUs (Intel Xeon).", "r²SCAN single point (22 atoms, 192 k-points, spin-polarised): 85 s on 16 vCPUs (AMD EPYC).", "Together these used 86 vCPU-minutes."]}}